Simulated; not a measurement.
{"formula": "ZnMnPa2O8", "space_group": "C2", "property": "refractive index and optical absorption", "method": {"name": "r²SCAN by independent particles, moved to HSE06's gap, without excitons, local fields, phonons or spin–orbit coupling", "program": "dft", "known_error": "We have no test on magnets, and in our tests on 54 other crystals with direct gaps over 1.2 eV, it missed the refractive index measured below the gap by 3% on average."}, "notes": ["In a magnet one shift for all transitions is crude, and those within an ion's own shell, which colour many such crystals, are missing. If p, d or f levels of Pa form a band edge, spin–orbit coupling mixes them, which can brighten a weak or forbidden transition, though not one that parity forbids. r²SCAN misplaces the f levels of Pa, so the transitions from or to them are unreliable.", "Spin–orbit coupling, which is left out, narrows the band gap by an estimated 0.05 eV, and may move the onsets by as much.", "The onsets share the error of HSE06's gap. In our tests on 44 magnetic insulators of 3d metals, HSE06 missed the measured gap, mostly an edge of absorption, by 0.7 eV on average, and was usually too wide.", "The remaining notes are on the crystal's structure and ground state.", "Few compounds of Pa have been made, so a missing competing phase is likelier than usual.", "r²SCAN can choose the wrong magnetic order, or give one to a crystal that really has none."], "caution": "The crystal's structure or ground state is in some doubt; see the notes after the results.", "structure": {"cell": {"a": 6.723, "b": 10.866, "c": 5.009, "beta": 129.81}, "sites": [["Zn", "2a", 0, 0, 0], ["Mn", "2b", 0, 0.819, 0.5], ["Pa", "2a", 0, 0.5306, 0], ["Pa", "2b", 0, 0.2647, 0.5], ["O", "4c", 0.1518, 0.697, 0.4145], ["O", "4c", 0.1657, 0.11, 0.8812], ["O", "4c", 0.2341, 0.3569, 0.0227], ["O", "4c", 0.234, 0.9283, 0.4781]], "relaxed_in": "r²SCAN", "starting_structure": "a calculated one from the Alexandria database"}, "values": {"refractive_index_at_long_wavelengths": 2.39, "electronic_permittivity": 5.69, "refractive_index_at_589_nm": 2.51, "refractive_index_at_589_nm_by_polarisation": {"at 20° from c": 2.48, "along b": 2.48, "at 20° from a": 2.57}, "birefringence_at_long_wavelengths": 0.087, "birefringence_at_589_nm": 0.095, "abbe_number": 14, "onset_of_direct_absorption_at_1_per_μm_eV": 3.22, "onset_above_band_gap_eV": 0.09, "onset_of_direct_absorption_at_10_per_μm_eV": 3.75, "direct_absorption_at_589_nm_per_μm": 0, "efficiency_of_an_ideal_solar_cell_0.5_μm_thick_by_direct_absorption_percent": 2.6}, "ground_state": {"method": "r²SCAN", "program": "dft", "energy_above_hull_meV_per_atom": 63, "magnetic_order": "antiferromagnetic"}, "notes_on_the_results": {"notes": ["Every transition is moved up by 1.04 eV, which makes the least direct gap 3.19 eV, as in HSE06. The band gap in HSE06 is 3.14 eV, and without phonons nothing is absorbed between the two.", "The transition across r²SCAN's least direct gap is weak: its Kane energy 2|p|²/m is 0.01 eV, as a mean over polarisations. No transition at that point up to 3.0 eV higher has a mean Kane energy of 1 eV.", "The polarisations' onsets lie close together: their spread, from where one reaches 1 per μm to where all do, is 0.03 eV.", "Up to 10 eV, the mean ε₂, smoothed by 0.1 eV, has a peak of 7.7 at 5.1 eV.", "Sunlight (AM1.5G) offers 1.2 mA/cm² above the band gap of 3.14 eV, of which a film 500 nm thick on a mirror, with no reflection at its front, absorbs 1.0 by direct transitions. With only the radiative loss of a perfect absorber with that gap, a film's efficiency would be 2.6%.", "The remaining notes are on the crystal's structure and ground state.", "The crystal's relaxation began in space group I-4 with 12 atoms in the primitive cell, and didn't keep that symmetry.", "Without a U, the gap in r²SCAN of a compound with moments on an open d shell can be several times too narrow."]}, "run_times": {"this_property": ["HSE06 single point with band energies (24 atoms, 24 k-points, bands at 5 k-points, spin-polarised): 9.5 min on 16 vCPUs (Intel Xeon).", "r²SCAN single point with independent-particle optics, 2 runs (24 atoms, 144 k-points, spin-polarised): 91 s (1 k-point for the optics, 91 empty bands) and 33 min (123 empty bands, k·p interpolation between the k-points) on 16 vCPUs (Intel Xeon).", "Together these used 12 vCPU-hours."]}}